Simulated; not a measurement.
{"material": "amorphous SiO₂/largely crystalline HfO₂ with an oxide layer of 50% Be and 50% P, at 3.6×10¹⁴ cations/cm²", "family": "thinner and thicker dipole layers between amorphous silica and largely crystalline hafnia", "design": {"dopant": "P", "codopant": "Be", "share": 50, "cations": 4}, "added_cations_1e14_per_cm2": {"Be": 1.81, "P": 1.81}, "method": "Learned potentials made this structure. NEP89 quenched the two films, and PET-MAD relaxed them, and then, with every mass set to 25 u, melted the middle of the stack at 5000 K, held it at 3200 K for 4.5 ps, cooled it to 1400 K in 9 ps and then to 100 K, and relaxed it. r²SCAN at 500 eV (PAW, Γ point, dipole correction) then relaxed it for up to 12 steps, towards 0.12 eV/Å. Atoms tagged 0 stayed where the potentials put them, and those tagged 2 moved as one body. The undoped stacks' and crystalline oxides' values were calculated beforehand in the DFT code, with the same PAW files. A threshold shift is the vacuum step of a blank, which is the same stack with a layer of HfO₂, less this stack's. In trials with P alone, at eight cations a cell, no chain of bonds joined the silica to the hafnia in 3 of 16 cells. The shift of such a cell is that of two separate faces with the oxide between them, and not of a bonded gate stack. The blank's layer has as many cations as this one. What HSE06 adds to the blank is taken from a blank with eight. No cell was tested for whether bonds still join the silica to the hafnia.", "check_against_measurements": "At this dose the method failed its check. With La, Al and Y, mean shifts from the blank were 0.165 V off, where predicting no shift gives 0.166, though the three came out in the measured order. From the stack with no layer, which wasn't the check's zero, they were 0.05 V off. The measured values were interpolated or scaled from other doses, and the other elements and quantities are unchecked at this one. No measured shift was compared for Be. No measured shift was compared for P.", "limits": "There is no silicon channel, gate metal or fixed charge, and the layer was put at the interface by hand. The potentials have no explicit long-range electrostatics. PET-MAD's energies favour large dipoles more than r²SCAN's do, so it probably exaggerates differences between layers. The slab's free faces can set its gap. The melt's height is fixed by an assumed volume for each oxide, which the added thickness mostly repeats.", "note": "This is one small glass. Its step scatters from glass to glass by 0.6 to 1.2 V, depending on the layer, so only the mean of many is a prediction. A state's shares are as the DFT code divides it among the atoms, and another division would give other shares.", "zero_of_the_shifts": "The blank only adds HfO₂ to HfO₂, which should shift nothing, yet its vacuum step lies 0.21 ± 0.05 V from that of the stack with no layer, for an unknown cause. So the zero of these shifts is unsure by about that much, and those from the blank were mostly more negative than the measured ones. This layer's mean shift is negative from the blank and positive from the stack with no layer, so the calculation doesn't show which way it moves a threshold.", "threshold_shift_of_all_cells_V": {"mean": -0.17, "standard_error": 0.089, "cells": 127, "mean_from_the_stack_with_no_layer": 0.041}, "r2SCAN": {"vacuum_step_hafnia_less_silica_eV": -0.103, "slab_gap_eV": 4.028, "highest_filled_state_shares": {"O": 0.93, "Si": 0.0, "Hf": 0.05, "Be": 0.01, "P": 0.0}, "lowest_empty_state_shares": {"O": 0.68, "Si": 0.32, "Hf": 0.0, "Be": 0.0, "P": 0.0}, "threshold_shift_V": -0.582, "largest_force_left_eV_per_angstrom": 0.12, "dopants": {"Be": {"effective_coordination_number": 2.7, "oxygen_bond_angstrom": 1.522, "share_of_its_oxygens_on_Si": 0.67, "share_of_its_oxygens_on_Hf": 0.33}, "P": {"effective_coordination_number": 3.98, "oxygen_bond_angstrom": 1.534, "share_of_its_oxygens_on_Si": 0.12, "share_of_its_oxygens_on_Hf": 0.75}}, "Si_O_Si_bridges": 44, "oxygens_on_one_Si": 7, "O_O_bonds": 0}, "structure_from_the_learned_potentials": {"cell_angstrom": [10.5, 10.5, 28.0], "elements": "O O O Si O Si Si Si O O O O O O Si O Si Si O O O O O O Si O Si O O Si Si Si O Si O O O Si Si O O O O O O O O Si O O O Si O Si O O O O O O Si O Si O Si O Si O Si O Si O O O O O O O Hf O O O O O O Hf Hf Hf O Hf O Hf O O Hf O O O O O O O O O O Hf O O Hf O O O O Hf O Hf Hf O O O O Hf O Hf O O Hf O O O Hf Hf O O Hf Hf Hf Hf O Hf Hf O O Hf O Be P O O O O P O Be O", "tags": "10100011111111100111100011000101010111110011101110101110000000100111000011211211212212221111122212121121122211221111222221211221111121222221222111111111111", "positions_angstrom": [[7.315, 6.321, 10.565], [4.009, 0.845, 5.864], [0.268, 8.397, 12.687], [4.506, 9.771, 5.979], [3.148, 3.468, 6.332], [2.521, 4.906, 6.928], [3.264, 4.779, 9.838], [8.663, 3.03, 9.287], [6.544, 3.881, 12.3], [0.655, 5.76, 13.237], [7.381, 2.311, 14.284], [2.558, 7.268, 12.462], [2.176, 5.555, 10.714], [8.918, 1.086, 12.739], [3.312, 3.141, 13.687], [4.399, 2.02, 8.224], [7.486, 9.611, 6.171], [3.922, 1.967, 9.765], [3.032, 1.884, 12.709], [3.09, 0.724, 10.311], [7.294, 8.678, 11.808], [7.993, 0.663, 6.029], [10.472, 0.589, 6.414], [8.596, 8.468, 5.756], [5.73, 9.013, 11.511], [8.883, 6.709, 12.521], [9.773, 7.464, 6.312], [3.448, 8.718, 5.268], [9.188, 4.302, 8.442], [2.299, 0.826, 11.746], [3.411, 1.947, 6.927], [10.134, 7.129, 13.457], [0.634, 7.739, 5.423], [10.021, 2.101, 12.032], [2.069, 1.305, 7.585], [2.38, 9.812, 12.258], [3.022, 4.534, 12.862], [8.242, 7.495, 11.272], [2.101, 5.728, 12.369], [5.084, 9.72, 12.758], [2.666, 6.396, 6.22], [0.243, 10.16, 8.809], [9.213, 8.206, 10.196], [2.93, 3.238, 9.996], [0.752, 1.184, 11.517], [9.349, 5.873, 6.239], [5.712, 9.711, 10.003], [1.64, 8.465, 11.845], [1.274, 8.272, 10.249], [8.902, 1.745, 8.308], [5.171, 2.287, 10.728], [9.834, 4.478, 6.953], [4.979, 5.024, 10.293], [6.107, 3.581, 10.839], [9.356, 2.733, 10.69], [1.863, 9.152, 7.108], [10.144, 7.732, 7.889], [6.03, 9.548, 5.398], [9.42, 3.087, 6.148], [0.948, 4.583, 7.102], [9.185, 1.55, 6.707], [3.348, 5.159, 8.285], [5.754, 6.566, 10.27], [7.209, 9.273, 7.733], [2.166, 7.961, 5.994], [7.127, 3.466, 9.614], [10.484, 8.59, 9.267], [0.025, 3.228, 12.999], [1.078, 0.036, 7.47], [4.611, 9.432, 7.577], [5.838, 8.989, 8.531], [5.655, 7.423, 8.92], [9.557, 4.602, 15.188], [3.704, 5.538, 15.647], [1.713, 4.366, 22.68], [9.289, 0.854, 15.207], [0.606, 6.038, 17.027], [4.152, 0.856, 22.729], [9.585, 0.95, 17.226], [5.768, 4.347, 19.136], [1.748, 2.619, 20.723], [2.926, 4.356, 18.067], [1.712, 0.866, 22.676], [6.965, 7.86, 22.68], [8.213, 4.362, 18.694], [5.59, 4.36, 21.206], [0.342, 4.362, 21.204], [8.258, 6.109, 22.304], [5.642, 6.122, 16.994], [7.027, 2.683, 18.503], [4.64, 7.861, 15.469], [1.851, 6.021, 18.527], [8.724, 9.272, 17.559], [4.155, 4.358, 22.73], [5.589, 0.858, 21.207], [9.403, 0.861, 22.732], [4.841, 3.234, 14.269], [1.75, 9.61, 20.722], [8.259, 0.938, 18.759], [9.406, 4.36, 22.73], [0.661, 0.872, 19.029], [4.266, 0.433, 15.319], [9.721, 2.613, 20.914], [5.527, 2.578, 17.042], [0.541, 4.437, 19.092], [8.256, 9.608, 22.305], [9.726, 9.614, 20.916], [4.473, 2.608, 20.917], [7.078, 9.676, 18.572], [8.357, 2.631, 16.958], [7.0, 6.111, 20.721], [9.724, 6.111, 20.911], [0.306, 2.662, 17.174], [3.899, 3.604, 16.393], [3.486, 9.799, 18.193], [9.574, 4.391, 17.105], [8.255, 2.61, 22.307], [4.475, 9.607, 20.914], [7.001, 9.605, 20.723], [6.964, 4.362, 22.677], [1.714, 7.859, 22.674], [4.588, 0.658, 17.297], [1.751, 6.107, 20.718], [9.96, 7.803, 16.89], [5.048, 7.497, 11.364], [4.475, 6.108, 20.914], [0.339, 0.864, 21.207], [6.219, 7.879, 19.092], [5.752, 0.833, 19.061], [0.734, 7.84, 18.966], [1.64, 9.636, 18.549], [1.659, 2.746, 18.6], [9.406, 7.859, 22.726], [7.307, 10.314, 14.204], [0.342, 7.86, 21.202], [5.593, 7.858, 21.207], [3.006, 6.108, 22.302], [3.005, 2.61, 22.305], [4.155, 7.858, 22.73], [6.909, 5.982, 18.59], [3.006, 9.607, 22.304], [6.998, 2.609, 20.724], [6.962, 0.859, 22.677], [5.473, 9.606, 14.755], [2.487, 3.134, 15.056], [6.271, 3.165, 13.656], [8.204, 1.044, 14.15], [9.826, 7.543, 14.945], [3.011, 1.936, 17.429], [3.357, 7.085, 17.565], [8.537, 6.478, 17.435], [4.336, 6.699, 16.418], [6.14, 9.88, 16.794], [10.331, 4.339, 13.966], [0.586, 9.675, 16.888]]}, "structure_after_r2SCAN": {"cell_angstrom": [10.5, 10.5, 28.0], "elements": "O O O Si O Si Si Si O O O O O O Si O Si Si O O O O O O Si O Si O O Si Si Si O Si O O O Si Si O O O O O O O O Si O O O Si O Si O O O O O O Si O Si O Si O Si O Si O Si O O O O O O O Hf O O O O O O Hf Hf Hf O Hf O Hf O O Hf O O O O O O O O O O Hf O O Hf O O O O Hf O Hf Hf O O O O Hf O Hf O O Hf O O O Hf Hf O O Hf Hf Hf Hf O Hf Hf O O Hf O Be P O O O O P O Be O", "tags": "10100011111111100111100011000101010111110011101110101110000000100111000011211211212212221111122212121121122211221111222221211221111121222221222111111111111", "positions_angstrom": [[7.338, 6.342, 10.579], [4.009, 0.845, 5.864], [0.312, 8.398, 12.564], [4.506, 9.771, 5.979], [3.148, 3.468, 6.332], [2.521, 4.906, 6.928], [3.284, 4.806, 9.84], [8.675, 3.033, 9.284], [6.645, 3.93, 12.25], [0.726, 5.827, 13.179], [7.396, 2.288, 14.214], [2.643, 7.313, 12.405], [2.178, 5.605, 10.666], [9.006, 1.155, 12.672], [3.384, 3.212, 13.645], [4.399, 2.02, 8.224], [7.486, 9.611, 6.171], [3.954, 1.998, 9.774], [3.082, 1.922, 12.716], [3.144, 0.747, 10.316], [7.356, 8.727, 11.757], [7.993, 0.663, 6.029], [10.472, 0.589, 6.414], [8.596, 8.468, 5.756], [5.792, 9.08, 11.498], [8.899, 6.748, 12.568], [9.773, 7.464, 6.312], [3.448, 8.718, 5.268], [9.188, 4.302, 8.442], [2.354, 0.864, 11.752], [3.411, 1.947, 6.927], [10.196, 7.187, 13.436], [0.634, 7.739, 5.423], [10.105, 2.178, 11.996], [2.069, 1.305, 7.585], [2.411, 9.846, 12.248], [3.092, 4.573, 12.758], [8.283, 7.504, 11.287], [2.164, 5.783, 12.322], [5.186, 9.87, 12.711], [2.666, 6.396, 6.22], [0.243, 10.16, 8.809], [9.284, 8.159, 10.205], [2.958, 3.266, 9.998], [0.826, 1.261, 11.47], [9.349, 5.873, 6.239], [5.735, 9.743, 9.976], [1.71, 8.495, 11.786], [1.365, 8.302, 10.18], [8.902, 1.745, 8.308], [5.199, 2.336, 10.731], [9.834, 4.478, 6.953], [5.002, 5.063, 10.293], [6.144, 3.623, 10.817], [9.412, 2.802, 10.667], [1.863, 9.152, 7.108], [10.144, 7.732, 7.889], [6.03, 9.548, 5.398], [9.42, 3.087, 6.148], [0.948, 4.583, 7.102], [9.185, 1.55, 6.707], [3.348, 5.159, 8.285], [5.78, 6.606, 10.294], [7.209, 9.273, 7.733], [2.166, 7.961, 5.994], [7.134, 3.465, 9.575], [10.52, 8.584, 9.265], [0.106, 3.299, 12.973], [1.078, 0.036, 7.47], [4.611, 9.432, 7.577], [5.838, 8.989, 8.531], [5.655, 7.423, 8.92], [9.655, 4.855, 15.089], [3.994, 5.722, 15.533], [1.957, 4.664, 22.587], [9.422, 1.03, 15.134], [0.826, 6.3, 16.914], [4.396, 1.155, 22.637], [9.778, 1.229, 17.144], [5.983, 4.646, 19.026], [1.992, 2.917, 20.63], [3.103, 4.61, 17.941], [1.956, 1.164, 22.583], [7.209, 8.158, 22.588], [8.418, 4.632, 18.581], [5.834, 4.658, 21.114], [0.586, 4.66, 21.111], [8.502, 6.407, 22.211], [5.913, 6.458, 16.867], [7.222, 2.961, 18.4], [4.772, 8.077, 15.325], [2.059, 6.292, 18.425], [8.942, 9.572, 17.47], [4.399, 4.657, 22.638], [5.834, 1.156, 21.115], [9.647, 1.16, 22.639], [4.922, 3.33, 14.17], [1.994, 9.908, 20.629], [8.472, 1.227, 18.676], [9.65, 4.659, 22.637], [0.858, 1.162, 18.933], [4.434, 0.665, 15.257], [9.965, 2.911, 20.821], [5.708, 2.833, 16.944], [0.751, 4.732, 18.999], [8.5, 9.906, 22.213], [9.97, 9.912, 20.824], [4.717, 2.906, 20.824], [7.297, 9.954, 18.486], [8.542, 2.89, 16.851], [7.244, 6.409, 20.628], [9.968, 6.409, 20.818], [0.499, 2.954, 17.077], [4.062, 3.806, 16.299], [3.691, 10.031, 18.121], [9.765, 4.672, 17.015], [8.499, 2.908, 22.214], [4.719, 9.906, 20.821], [7.245, 9.903, 20.63], [7.209, 4.661, 22.584], [1.958, 8.157, 22.581], [4.779, 0.899, 17.232], [1.995, 6.405, 20.625], [10.19, 8.087, 16.822], [5.101, 7.562, 11.38], [4.719, 6.406, 20.821], [0.583, 1.162, 21.114], [6.44, 8.168, 19.007], [5.968, 1.111, 18.959], [0.953, 8.116, 18.851], [1.842, 9.926, 18.463], [1.842, 3.027, 18.512], [9.65, 8.157, 22.634], [7.52, 10.298, 14.144], [0.586, 8.158, 21.109], [5.837, 8.156, 21.114], [3.25, 6.406, 22.21], [3.249, 2.908, 22.212], [4.399, 8.156, 22.638], [7.129, 6.278, 18.502], [3.25, 9.905, 22.212], [7.242, 2.907, 20.631], [7.206, 1.157, 22.584], [5.617, 9.808, 14.717], [2.583, 3.323, 15.019], [6.351, 3.217, 13.596], [8.321, 1.092, 14.089], [9.984, 7.734, 14.894], [3.202, 2.162, 17.381], [3.574, 7.298, 17.433], [8.783, 6.774, 17.399], [4.563, 6.915, 16.304], [6.319, 10.103, 16.717], [10.421, 4.445, 13.903], [0.813, 9.938, 16.79]]}, "run_times": ["melt and quench of 2 cells with the learned potential PET-MAD, 64 runs (155 atoms): 3,953 to 5,178 s each on 4 vCPUs (AMD EPYC).", "r²SCAN relaxation, 128 runs (155 atoms): 99 to 904 s each on 16 vCPUs (AMD EPYC, Intel Xeon).", "HSE06 single point, 3 runs (155 atoms): 358 to 512 s each on 16 vCPUs (AMD EPYC)."]}